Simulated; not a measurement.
{"formula": "CsCuTcBr6", "space_group": "P312", "property": "relaxed structure and formation energy", "method": {"name": "r²SCAN+rVV10", "program": "dft", "known_error": "On compounds with a large volume per atom in our tests, it missed measured formation enthalpies by 0.06 eV per atom and volumes by 1.7% on average."}, "notes": ["A learned potential took the relaxation's first steps, and DFT finished it. No distortion of lower symmetry was looked for, except any that an order of spins or orbitals brings, so the crystal may be unstable against one.", "The hull is built from a list of measured and predicted phases of these elements, in the same method. Most of those were relaxed by a learned potential and then loosely by DFT, which in a few left the potential's cell as it was.", "In our tests the cohesive energies of 22 transition metals missed by 0.4 eV per atom on average, and a compound carries its elements' errors in proportion.", "The density takes Tc's mass number as 98.", "The formation energy is relative to bcc Cs, fcc Cu, hcp Tc and solid Br₂.", "Our list of phases has no other structure of this formula, so none was compared.", "r²SCAN binds monovalent Cu in halides too weakly against divalent Cu and the metal, by 0.3 to 0.5 eV for each Cu atom in our tests against measurement. So it makes the real CuCl, CuBr and CuI unstable, and halides with less Cu too stable.", "Technetium has no stable isotope, so this crystal is radioactive.", "Its gap is called direct or indirect in the zone of the magnetic cell, which is twice as large as the crystal's primitive cell and folds its bands.", "Without a U, the gap in r²SCAN+rVV10 of a compound with moments on an open d shell can be several times too narrow.", "r²SCAN+rVV10 can choose the wrong magnetic order, or give one to a crystal that really has none."], "values": {"formation_energy_eV_per_atom": -0.827, "energy_above_hull_meV_per_atom": 92, "cohesive_energy_eV_per_atom": 3.1, "band_gap_eV": 0.43, "gap_is_direct": true, "least_direct_gap_eV": 0.43, "density_g_per_cm3": 4.14, "volume_Å3_per_atom": 34.52, "magnetic_order": "antiferromagnetic", "kind_of_order_is_decided_in_this_method": true, "net_moment_μB_per_formula_unit": 0.0, "dimensions_of_bonding": 3, "is_polar": false, "nearest_neighbours_Å": {"Tc–Br": 2.52, "Cu–Br": 2.62, "Cs–Br": 3.56}, "neighbours": {"Cs": "6 Br at 3.56 Å", "Cu": "6 Br at 2.62 Å [CuBr₆ octahedron, angles 82 to 94°]", "Tc": "6 Br at 2.52 Å [TcBr₆ octahedron, angles 86 to 94°]", "Br": "1 Tc at 2.52 Å, 1 Cu at 2.62 Å (Tc–Br–Cu 96°) and 1 Cs at 3.56 Å"}, "shortest_distances_of_other_pairs_Å": {"Cu–Tc": 3.83}, "lowest_mixture_of_other_formulas": [{"formula": "Cs2TcBr6", "space_group": "Fm-3m", "share_of_atoms": 0.5, "formation_energy_eV_per_atom": -1.366, "structure_is_by_analogy": true}, {"formula": "Cu3Br4", "space_group": "P-43m", "share_of_atoms": 0.259, "formation_energy_eV_per_atom": -0.405, "structure_is_from": "OQMD"}, {"formula": "TcBr4", "space_group": "Pbca", "share_of_atoms": 0.232, "formation_energy_eV_per_atom": -0.566, "structure_is_from": "the Materials Project"}, {"formula": "Tc", "share_of_atoms": 0.009}], "energy_above_that_mixture_meV_per_atom": 92}, "structure": {"cell": {"a": 6.638, "c": 8.143}, "sites": [["Cs", "1a", 0, 0, 0], ["Cu", "1d", "1/3", "2/3", 0.5], ["Tc", "1f", "2/3", "1/3", 0.5], ["Br", "6l", 0.3665, 0.0118, 0.677]], "relaxed_in": "r²SCAN+rVV10", "before_relaxation": {"source": "a calculated one from the Alexandria database", "space_group": "P312", "cell": {"a": 6.839, "c": 8.181}, "sites": [["Cs", "1a", 0, 0, 0], ["Cu", "1d", "1/3", "2/3", 0.5], ["Tc", "1f", "2/3", "1/3", 0.5], ["Br", "6l", 0.3779, 0.0139, 0.6774]]}}, "run_times": {"relaxation_and_ground_state": ["The learned potential PET-MAD, first guess at the structure, which DFT may not use (9 atoms): 17 s on 4 vCPUs (AMD EPYC).", "r²SCAN+rVV10 single point, 6 runs (9 atoms): from 18 s (100 k-points, spin-polarised, light settings) to 43 s (150 k-points, spin-polarised) on 4 vCPUs, summing to 2.9 min.", "r²SCAN+rVV10 single point, 7 runs (spin-polarised): from 22 s (9 atoms, 192 k-points, light settings) to 3.0 min (18 atoms, 96 k-points) on 16 vCPUs, summing to 8.8 min.", "r²SCAN+rVV10 relaxation, 2 runs (spin-polarised): 81 s (9 atoms, 81 k-points, 7 steps) and 2.5 min (18 atoms, 36 k-points, 4 steps) on 16 vCPUs.", "r²SCAN+rVV10 single point with band energies, 2 runs (18 atoms, 96 k-points, spin-polarised): 2.7 min (bands at 10 k-points) and 4.4 min (bands at 78 k-points) on 16 vCPUs (AMD EPYC).", "Together these used 5.5 vCPU-hours."]}}